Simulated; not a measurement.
{"formula": "Ca2Fe2O5", "space_group": "Pnma", "property": "relaxed structure and ground state", "method": {"name": "rev-vdW-DF2", "program": "VASP 6.6.1", "in_general": "The crystal is relaxed with density functional theory in VASP, a plane-wave PAW code, using rev-vdW-DF2, a nonlocal van der Waals functional, with spin. DFT starts from a learned potential's guess (PET-MAD or PET-OMat) where that lies near the starting structure, and from the starting structure too where the guess goes far. A few collinear magnetic orders are tried wherever a moment survives, and the relaxation keeps the starting symmetry unless such an order lowers it. All this is at 0 K, for perfectly ordered crystals, without zero-point energy, spin–orbit coupling or a Hubbard U. VASP gives the energies, forces and stresses, and our own optimiser moves the atoms and the cell, with the stress corrected for the finite cutoff.", "caveats": ["This functional's exchange is a GGA's, which makes a magnetic insulator's gap far too narrow, or closes it. In our test rev-vdW-DF2 gave NiCl₂ 1.0 eV, where HSE06 gave 4.2."]}, "notes": ["This functional's exchange is a GGA's, which makes a magnetic insulator's gap far too narrow, or closes it. In our test rev-vdW-DF2 gave NiCl₂ 1.0 eV, where HSE06 gave 4.2."], "structure": {"cell": {"a": 5.433, "b": 14.707, "c": 5.54}, "sites": [["Ca", "8d", 0.033, 0.1098, 0.4829], ["Fe", "4a", 0, 0, 0], ["Fe", "4c", 0.0534, 0.25, 0.9401], ["O", "4c", 0.3953, 0.25, 0.8678], ["O", "8d", 0.0282, 0.6402, 0.9222], ["O", "8d", 0.2228, 0.5193, 0.276]], "relaxed_in": "rev-vdW-DF2", "starting_structure": "a measured one from the Crystallography Open Database", "before_relaxation": {"space_group": "Pnma", "cell": {"a": 5.425, "b": 14.784, "c": 5.593}, "sites": [["Ca", "8d", 0.0184, 0.1079, 0.4769], ["Fe", "4a", 0, 0, 0], ["Fe", "4c", 0.0538, 0.25, 0.9346], ["O", "4c", 0.4035, 0.25, 0.8797], ["O", "8d", 0.0267, 0.641, 0.9226], ["O", "8d", 0.2371, 0.5162, 0.2625]]}}, "values": {"volume_Å3_per_atom": 12.3, "density_g_per_cm3": 4.08, "formation_energy_eV_per_atom": -2.254, "band_gap_eV": 0.19, "least_direct_gap_eV": 0.25, "magnetic_order": "antiferromagnetic", "net_spin_moment_μB_per_formula_unit": 0.0, "largest_atomic_spin_moment_μB": 3.44}, "measured": ["Measured at 300 K: a = 5.425 Å, b = 14.784 Å and c = 5.593 Å (Kagomiya et al., Physical Chemistry Chemical Physics, 2017; COD 7229416). The relaxed volume is 1.3% smaller. In the measured cell, the relaxed fractional coordinates put every atom within 0.12 Å of its measured place."], "notes_on_the_results": {"notes": ["Relaxed Ca₂Fe₂O₅: space group Pnma, 36 atoms in the primitive cell, 12.30 Å³ per atom, 4.08 g/cm³", "Neighbours: Ca has 6 O at 2.31 to 2.48 Å [1 more O at 2.92 Å]. Fe1 has 6 O (4 at 1.97 and 2 at 2.11 Å) [FeO₆ octahedron]. Fe2 has 4 O (2 at 1.84, 1 at 1.90 and 1 at 1.91 Å) [FeO₄ tetrahedron, angles 105 to 123°]. O1 has 2 Fe at 1.90 and 1.91 Å (129° apart) and 2 Ca at 2.34 Å. O2 has 2 Fe at 1.84 and 2.11 Å and 2 Ca at 2.31 and 2.45 Å. O3 has 2 Fe at 1.97 Å (160° apart) and 3 Ca (1 at 2.34, 1 at 2.45 and 1 at 2.48 Å). The shortest Ca–Fe distance is 3.01 Å, Ca–Ca 3.25 Å and Fe–Fe 3.44 Å.", "Formation energy: −2.254 eV per atom, from fcc Ca (space group Fm-3m), ferromagnetic bcc Fe (space group Im-3m) and O₂ molecules.", "Magnetism: antiferromagnetic, with no net moment. Spins are opposed in all of the Fe2–Fe2 pairs at 3.44 Å and in all of the Fe1–Fe2 pairs at 3.70 Å. The spins form alternating (120) layers, 2.2 Å apart. The pairs that O bridges at over 140° are Fe–O–Fe at 3.88 Å (160°), all opposed. The moments within atomic spheres, whose radii are about 0.4 of each atom's shortest bond and so grow with it, are Fe1 ±3.44, Fe2 ±3.22, O2 ±0.13 μB.", "This is the lowest state found from 39 collinear starts. On one structure close to the final one, rougher runs with fewer k-points give the states these energies in meV per Fe, by the share of pairs that are opposed: this order (all of Fe2–Fe2 at 3.44 Å, all of Fe1–Fe2 at 3.70 Å and all of Fe1–Fe1 at 3.88 Å), −297; none of Fe2–Fe2 at 3.44 Å, all of Fe1–Fe2 at 3.70 Å and none of Fe1–Fe1 at 3.88 Å, −146; half of Fe2–Fe2 at 3.44 Å, half of Fe1–Fe2 at 3.70 Å and half of Fe1–Fe1 at 3.88 Å, −140; parallel, 0. With each relaxed and with the full k-points, this state lies 217 meV per Fe below parallel spins. The list leaves out further states, from −137 up. In the list, the states at −146, −140 and 0 are metals.", "Band gap (rev-vdW-DF2): 0.19 eV, indirect, from the zone-boundary point k = (0, 0, 0.5) to the zone-boundary point k = (0.5, 0, 0). The least direct gap is 0.25 eV, at the zone-boundary point k = (0, 0, 0.5). Here k is in the reciprocal axes of the conventional cell."]}, "run_times": {"this_calculation": ["The learned potential PET-OMat, first guess at the structure, which DFT may not use (36 atoms): 10 s on 4 vCPUs (AMD EPYC).", "VASP, rev-vdW-DF2 single point, 43 runs: from 4.0 min (36 atoms, 12 k-points, spin-polarised, light settings) to 36 min (72 atoms, 16 k-points, spin-polarised, light settings) on 32 vCPUs, summing to 8.5 h.", "The learned potential PET-OMat, finite-difference Hessian to precondition DFT's relaxation, 7 runs (36 atoms): 10 to 16 s each on 4 vCPUs, summing to 85 s.", "VASP, rev-vdW-DF2 relaxation, 7 runs (36 atoms, spin-polarised): from 54 min (50 k-points, 7 steps) to 4.1 h (50 k-points, 12 steps) on 32 vCPUs, summing to 12 h.", "VASP, rev-vdW-DF2 single point with band energies (36 atoms, 50 k-points, bands at 168 k-points, spin-polarised): 1.8 h on 32 vCPUs (Intel Xeon).", "Together these used 725 vCPU-hours."]}}